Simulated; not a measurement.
{"formula": "CaPd2Au", "space_group": "R-3m", "property": "optical response and colour of a metal", "method": {"name": "r²SCAN", "program": "dft", "known_error": "In our tests on 21 metals, its reflectance near 633 nm missed the measured one by 4 percentage points in the median, but by 19 to 28 in copper, TiN and AuAl₂, and in an earlier test by 38 in VN."}, "notes": ["The spectrum is that of independent particles, without local fields or spin–orbit coupling. The free electrons' damping isn't calculated, but taken as 0.1 eV. The transitions between bands are smeared by 0.1 eV, and their lifetimes, which would smooth peaks and dips, are left out.", "A reflectance is a flat surface's at normal incidence, and the colour is that of its mirror reflection in daylight. They and ε are means over polarisations. The film is free-standing and has that mean ε, and the sunlight is AM1.5G. The sphere is far smaller than the wavelength, and a value for a range is a mean over photon energy.", "r²SCAN puts the filled d bands of Au too high, so any transitions from them begin too low, in a true metal by some tenths of an eV.", "The lowest plasmon is taken as the first energy at which ε₁ rises through zero with an ε₂ under 2, or under 5 if that zero is sharp. The strongest peak of energy loss can lie far higher."], "caution": "The crystal's structure or ground state is in some doubt; see the notes after the results.", "values": {"unscreened_plasma_energy_of_free_electrons_eV": 3.64, "least_unscreened_plasma_energy_over_polarisations_eV": 3.44, "polarisation_of_plasmon_and_onset": "along c", "lowest_plasmon_eV": 7.85, "interband_onset_eV": null, "reflectance_percent": {"450 nm": 52, "550 nm": 59, "633 nm": 61, "650 nm": 61}, "permittivity_at_633_nm": {"ε1": -7.4, "ε2": 21}, "interband_ε2": {"0.5 eV": 47, "0.75 eV": 30, "1 eV": 32, "1.25 eV": 37, "1.5 eV": 30, "2 eV": 20, "3 eV": 9.5, "5 eV": 4.7}, "plasmonic_quality_−ε1/ε2_at_633_nm": 0.35, "colour_CIELAB": {"L*": 81, "a*": 1, "b*": 6, "C*": 6}, "sunlight_absorbed_by_an_opaque_piece_percent": 40, "daylight_through_a_10_nm_film_percent": 28, "width_of_hyperbolic_range_eV": 0.0, "absorption_of_a_small_sphere_in_water_um2_per_um3": {"400 to 700 nm": 20, "700 to 1350 nm": 4.6}, "mean_interband_ε2_from_800_to_2500_nm": 34}, "structure": {"cell": {"a": 5.439, "c": 26.831}, "sites": [["Ca", "3a", 0, 0, 0], ["Ca", "6c", 0, 0, 0.1389], ["Pd", "18h", 0.1649, 0.8351, 0.2485], ["Au", "3b", 0, 0, 0.5], ["Au", "6c", 0, 0, 0.3332]], "relaxed_in": "r²SCAN", "starting_structure": "a guess, made by putting other elements into another crystal's structure, and relaxing or resizing it with learned potentials"}, "ground_state": {"method": "r²SCAN", "program": "dft", "energy_above_hull_meV_per_atom": 0, "magnetic_order": "none"}, "notes_on_the_results": {"notes": ["The free electrons' plasma energy is 3.64 eV (3.4 across c and 4.0 along c). The plasmon is given for light polarised along c, where the crystal conducts best. That polarisation's ε₁ first rises through zero at 0.78 eV, but with an ε₂ of 47 that is too damped to count as a plasmon. The lowest zero that is sharp, or has little loss, is the plasmon at 7.85 eV. By axis, the lowest plasmons are: none under 8 eV (a zero at 0.80 eV is too damped) across c and 7.85 eV (a zero at 0.78 eV is too damped) along c.", "Up to 8 eV, the mean ε₂ of the transitions between bands has a local peak of 37 at 1.2 eV. For light polarised along c, the ε₂ of the transitions between bands is already over 1 at 0.3 eV, the lowest energy that is looked at, so no onset is given. A clear window, in which it stays under 1 just above the plasmon, is looked for only where the plasmon lies under 5 eV.", "At 633 nm, depending on the polarisation, it reflects 58% across c and 68% along c, a contrast of 10 points.", "The absorption of a small sphere of it in water has no strong, clear peak between 0.5 and 5 eV, but rises to 88 μm² per μm³ by 5 eV. The sphere's plasmon needs ε₁ near −3.5 and a small ε₂.", "From 5.31 eV to 6.04 eV, ε₁ is negative for one polarisation and positive for another, and that is the widest of several such stretches. But to count as hyperbolic it has to be larger in size than ε₂ in both, and no such range is 0.05 eV wide. Within that stretch it comes nearest at 5.80 eV, where ε is 0.42 + 4.5i across c and −2.0 + 3.4i along c.", "The remaining notes are on the crystal's structure and ground state.", "Learned potentials relaxed some other structures of this formula and put them higher, and DFT didn't calculate them, so one may still be lower."]}, "run_times": {"this_property": ["r²SCAN single point with independent-particle optics (12 atoms, 256 k-points, 210 bands, k·p interpolation between the k-points): 3.0 min on 4 vCPUs (AMD EPYC)."]}}